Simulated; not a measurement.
{"formula": "C4H5N3S", "space_group": "P2_1/c", "property": "refractive index and optical absorption", "method": {"name": "r²SCAN+rVV10 by independent particles, moved to HSE06's gap, without excitons, local fields, phonons or spin–orbit coupling", "program": "dft", "known_error": "In our tests on three crystals of molecules or rare-gas atoms the refractive index was 6 to 9% too high, partly because their relaxed cells are denser than the measured ones."}, "notes": ["Local fields, which are strong in a molecule or a molecular ion, would lower the index most along its bonds, and can halve the birefringence.", "The onsets rest on HSE06's gap, which is too narrow in such crystals, and leave out excitons, which lower a real edge and so take back much of that error, or reverse it. In our two tests, that gap lay 0.3 and 0.4 eV above the measured edge of absorption.", "Coordinates of k are in the reciprocal axes of the conventional cell.", "The remaining notes are on the crystal's structure and ground state.", "In a crystal of molecules, the gap in r²SCAN+rVV10 was typically 35 to 45% narrower than by G₀W₀ in our tests."], "caution": "The crystal's structure or ground state is in some doubt; see the notes after the results.", "values": {"refractive_index_at_long_wavelengths": 1.81, "electronic_permittivity": 3.26, "refractive_index_at_589_nm": 1.86, "refractive_index_at_589_nm_by_polarisation": {"at 39° from a": 1.69, "at 15° from c": 1.91, "along b": 1.98}, "birefringence_at_long_wavelengths": 0.262, "birefringence_at_589_nm": 0.291, "abbe_number": 19, "onset_of_direct_absorption_at_1_per_μm_eV": 3.54, "onset_above_band_gap_eV": 0.05, "onset_of_direct_absorption_at_10_per_μm_eV": 3.79, "direct_absorption_at_589_nm_per_μm": 0, "efficiency_of_an_ideal_solar_cell_0.5_μm_thick_by_direct_absorption_percent": 1.1}, "structure": {"cell": {"a": 7.613, "b": 6.989, "c": 11.299, "beta": 113.19}, "sites": [["C", "4e", 0.0799, 0.1764, 0.1196], ["C", "4e", 0.1048, 0.2164, 0.7295], ["C", "4e", 0.2445, 0.5097, 0.1546], ["C", "4e", 0.422, 0.7391, 0.5488], ["H", "4e", 0.0125, 0.0368, 0.1024], ["H", "4e", 0.0584, 0.2324, 0.3032], ["H", "4e", 0.2944, 0.7366, 0.4599], ["H", "4e", 0.4935, 0.601, 0.5644], ["H", "4e", 0.5206, 0.6504, 0.0452], ["N", "4e", 0.1339, 0.2444, 0.0296], ["N", "4e", 0.1875, 0.047, 0.7476], ["N", "4e", 0.218, 0.0849, 0.5459], ["S", "4e", 0.3618, 0.7293, 0.1861]], "relaxed_in": "r²SCAN+rVV10", "starting_structure": "a measured one from the Crystallography Open Database"}, "ground_state": {"method": "r²SCAN+rVV10", "program": "dft", "energy_above_hull_meV_per_atom": 316, "magnetic_order": "none"}, "notes_on_the_results": {"notes": ["Every transition is moved up by 0.95 eV, which makes the least direct gap 3.52 eV, as in HSE06. The band gap in HSE06 is 3.49 eV, and without phonons nothing is absorbed between the two.", "The transition across r²SCAN+rVV10's least direct gap, at the zone-boundary point k = (0.5, 0, 0), is weak: its Kane energy 2|p|²/m is 0.01 eV, as a mean over polarisations. The first transition at that point whose mean Kane energy is 1 eV or more lies 1.16 eV higher.", "The polarisations' onsets lie close together: their spread, from where one reaches 1 per μm to where all do, is 0.07 eV.", "Up to 11 eV, the mean ε₂, smoothed by 0.1 eV, has 6 peaks, of which the lowest in energy and the most prominent are 1.2 at 4.0 eV, 4.0 at 4.9 eV, 2.9 at 6.2 eV and 3.7 at 7.2 eV.", "The remaining notes are on the crystal's structure and ground state.", "Another structure of this formula, a measured one (COD 2226802) in space group P-1, made of separate C₄H₅N₃S molecules whose atoms are bonded differently, lies 107 meV per atom below the crystal."]}, "run_times": {"this_property": ["HSE06 single point with band energies (52 atoms, 18 k-points, bands at 8 k-points): 43 s on 16 vCPUs (Intel Xeon).", "r²SCAN+rVV10 single point with independent-particle optics (52 atoms, 36 k-points, 18-point k-mesh for the optics, 215 bands, k·p interpolation between the k-points): 27 s on 16 vCPUs (AMD EPYC).", "r²SCAN+rVV10 single point with independent-particle optics (52 atoms, 36 k-points, 1 k-point for the optics, 75 empty bands): 28 s on 16 vCPUs (Intel Xeon).", "Together these used 26 vCPU-minutes."]}}